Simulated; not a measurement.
{"formula": "WCrMn2Fe2Al2", "space_group": "P-4m2", "property": "electric field gradients and quadrupole couplings", "method": {"name": "r²SCAN", "program": "dft", "known_error": "In our tests on 74 crystals, none a known magnet or with a U, 83 quadrupole couplings lay typically 10% from the measured ones, but small ones can be far off, and in four salts with nearly degenerate d orbitals Fe's Mössbauer splittings were mostly 1.6 to 3 times too large."}, "notes": ["The gradients are for atoms at rest. Vzz is the tensor's principal value of largest size. A coupling is the size of eQVzz/h, for the isotope's tabulated quadrupole moment Q (Stone, IAEA, INDC(NDS)-0833, 2021). A site's number counts its element's sites in the structure's order.", "Spin–orbit coupling is left out, which can move the gradients at and beside W. In our tests it moved some heavy elements' by next to nothing, and Bi's in Bi₂Se₃ by over half.", "We haven't compared a gradient at W with measurement, so the known error doesn't cover it.", "The gradients are those of the magnetic state, whose order, uneven filling of the orbitals or slight distortion can give a site a gradient or an asymmetry that the structure's symmetry forbids. Where it makes a site's atoms differ, the largest is given. An NQR line leaves out the hyperfine field of that order, which would split it.", "The remaining notes are on the crystal's structure and ground state.", "r²SCAN puts the magnetic metals Cr, Fe and Co too low in energy beside many of their compounds, so one that has been made can seem unstable, most of all where that element is among its competing phases.", "r²SCAN can give a metal moments that are too large, or that the real one lacks, and can choose the wrong order."], "caution": "Some of these results are doubtful; see the notes after them.", "values": {"sites": {"W": {"Vzz_1e21_V_per_m2": -0.31, "asymmetry": 0.0}, "Cr": {"Vzz_1e21_V_per_m2": 2.03, "asymmetry": 0.0, "isotope": "53Cr", "quadrupole_coupling_size_MHz": 7.37, "highest_NQR_line_MHz": 3.68}, "Mn": {"Vzz_1e21_V_per_m2": -2.64, "asymmetry": 0.63, "isotope": "55Mn", "quadrupole_coupling_size_MHz": 21.1, "highest_NQR_line_MHz": 5.93}, "Fe": {"Vzz_1e21_V_per_m2": -3.58, "asymmetry": 0.4}, "Al1": {"Vzz_1e21_V_per_m2": 1.03, "asymmetry": 0.0, "Vzz_axis": "along c", "isotope": "27Al", "quadrupole_coupling_size_MHz": 3.65, "highest_NQR_line_MHz": 1.1}, "Al2": {"Vzz_1e21_V_per_m2": -0.35, "asymmetry": 0.0, "Vzz_axis": "along c", "isotope": "27Al", "quadrupole_coupling_size_MHz": 1.26, "highest_NQR_line_MHz": 0.377}}}, "structure": {"cell": {"a": 4.184, "c": 6.2}, "sites": [["W", "1a", 0, 0, 0], ["Cr", "1c", 0.5, 0.5, 0.5], ["Mn", "2g", 0, 0.5, 0.2554], ["Fe", "2g", 0, 0.5, 0.7583], ["Al", "1b", 0.5, 0.5, 0], ["Al", "1d", 0, 0, 0.5]], "relaxed_in": "r²SCAN", "starting_structure": "a calculated one from the Open Quantum Materials Database"}, "ground_state": {"method": "r²SCAN", "program": "dft", "energy_above_hull_meV_per_atom": 112, "magnetic_order": "antiferromagnetic"}, "notes_on_the_results": {"notes": ["By Löwdin's projections, Al1's p orbital along the axis of Vzz holds 0.94 electrons, and the two across it 0.96 each on average; Al2's p orbital along the axis of Vzz holds 0.97 electrons, and the two across it 0.98 each on average. These counts move charge from anions to cations, so they compare only between sites with like neighbours, and to about 0.03 electron. In our tests an imbalance of under 0.2 electron followed the gradient poorly.", "At W, Cr, Mn and Fe, a coarser mesh of k-points may change the gradient by up to a quarter, or by 0.04 × 10²¹ V/m² where it is small."]}, "run_times": {"this_property": ["r²SCAN single point with electric field gradients, 2 runs (16 atoms, spin-polarised): 44 s (392 k-points) and 78 s (864 k-points) on 16 vCPUs (AMD EPYC).", "r²SCAN single point (16 atoms, 392 k-points, spin-polarised): 47 s on 16 vCPUs (AMD EPYC).", "Together these used 45 vCPU-minutes."]}}